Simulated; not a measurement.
{"formula": "Pr5Tl3", "space_group": "I4/mcm", "property": "electric field gradients and quadrupole couplings", "method": {"name": "r²SCAN", "program": "our DFT code", "known_error": "These runs use our DFT code's usual PAW data, as the ground state did."}, "notes": ["The gradients are for atoms at rest. Vzz is the tensor's principal value of largest size. A site's number counts its element's sites in the structure's order.", "Spin–orbit coupling is left out, which can move the gradients at and beside Tl. In our tests it moved some heavy elements' by next to nothing, and Bi's in Bi₂Se₃ by over half.", "We haven't compared a gradient at Tl1 and Tl2 with measurement, so the known error doesn't cover it.", "The gradients are those of the magnetic state, whose order, uneven filling of the orbitals or slight distortion can give a site a gradient or an asymmetry that the structure's symmetry forbids. Where it makes a site's atoms differ, the largest is given.", "In our tests on five metals of lanthanides with 4f in the core, each relaxed in both codes, our DFT code's and VASP's gradients at atoms other than the lanthanide and Pt differed by up to a quarter, and small ones and their asymmetries by more.", "The remaining notes are on the crystal's structure and ground state.", "Pr is calculated as trivalent, with its 4f electrons held in the core, so their moment and levels are left out. Its PAW file is pslibrary's, regenerated with an added f projector that was set by agreement with VASP.", "The ground state's values with spin–orbit coupling are our DFT code's without it, plus the changes that VASP finds in r²SCAN, since our DFT code can't add it with our PAW files that hold 4f electrons in the core."], "caution": "The crystal's structure or ground state is in some doubt; see the notes after the results.", "values": {"sites": {"Pr1": {"Vzz_1e21_V_per_m2": null}, "Pr2": {"Vzz_1e21_V_per_m2": null}, "Tl1": {"Vzz_1e21_V_per_m2": 43.9, "asymmetry": 0.0, "Vzz_axis": "along c (towards a neighbouring Tl)"}, "Tl2": {"Vzz_1e21_V_per_m2": 7.0, "asymmetry": 0.42, "Vzz_axis": "along c"}}}, "structure": {"cell": {"a": 12.682, "c": 6.351}, "sites": [["Pr", "4b", 0, 0.5, 0.25], ["Pr", "16k", 0.0865, 0.2172, 0], ["Tl", "4a", 0, 0, 0.25], ["Tl", "8h", 0.1599, 0.6599, 0]], "relaxed_in": "r²SCAN", "starting_structure": "a calculated one from the Materials Project"}, "ground_state": {"method": "r²SCAN", "program": "our DFT code", "energy_above_hull_meV_per_atom": 0, "magnetic_order_without_4f_moments": "ferrimagnetic", "kind_of_order_is_decided_in_this_method": false}, "notes_on_the_results": {"notes": ["In 10²¹ V/m², Vzz comes out as +27.2 (asymmetry 0.00) at Pr1 and −8.12 (asymmetry 0.77) at Pr2. That isn't given as a value, since the 4f electrons are frozen as a round shell, which leaves out their own gradient.", "The remaining notes are on the crystal's structure and ground state.", "The magnetic order is undecided, since the lowest states are too close to rank with confidence. DFT often gives a metal weak moments, outside its 4f shells, that the real one lacks, so this one's may not be real."]}, "run_times": {"this_property": ["Our DFT code, r²SCAN single point with electric field gradients (16 atoms, 360 k-points, spin-polarised): 4.0 min on 16 vCPUs (Intel Xeon).", "Our DFT code, r²SCAN single point with electric field gradients on a coarser k-mesh as a check (16 atoms, 180 k-points, spin-polarised): 4.7 min on 4 vCPUs (Intel Xeon).", "Together these used 83 vCPU-minutes."]}}